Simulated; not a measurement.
{"formula": "ZnO", "space_group": "F-43m", "property": "point defect", "of": {"defect": "F on O's site"}, "method": {"name": "DD-RSH-CAM supercell at one k-point, with the atoms held where r²SCAN left them after a search in PBEsol, and corrected for its size", "program": "VASP 6.6.1, with our DFT code for the band gap and the permittivities, and pydefect 0.10.1 for the correction", "known_error": "Seventeen donors' levels were 0.19 eV from measured ones on average, but the six deeper than 0.1 eV were 0.4 off and the worst 1.7."}, "notes": ["Charges from +1 to −1 were calculated, in a supercell of 54 atoms whose images lie 9.7 Å apart. There, at one mean-value k-point, away from Γ, VASP relaxed seven defect structures with PBEsol, and then, with r²SCAN, the best at each charge that the defect held. A relaxation stops, often at its first step in the second functional, once it is predicted to gain under 4 meV more in the first or 8 meV in the second, and that gain is counted. One that runs out of steps may have up to 50 meV left. The size correction (after Kumagai and Oba) uses a static permittivity of 9.3.", "Only the nearest neighbours are listed, so longer bonds may be left out.", "The remaining notes are on the crystal's structure and ground state.", "A real form can lie above another if it is made at high pressure or temperature. DFT can also misrank two forms, as r²SCAN puts rutile above anatase, and hcp Co above bcc.", "The gap of an oxide of Zn, Cd, In or tetravalent Sn in r²SCAN is often half the real one."], "caution": "Some of these results are doubtful; see the notes after them.", "values": {"host_band_gap_eV": 3.73, "stable_charges": [1, 0], "further_charges_may_be_stable": true, "transition_levels": [{"charges": "+1/0", "above_valence_band_eV": 3.69, "below_conduction_band_eV": 0.03, "kind": "shallow donor"}]}, "structure": {"cell": {"a": 4.553}, "sites": [["Zn", "4a", 0, 0, 0], ["O", "4c", 0.25, 0.25, 0.25]], "relaxed_in": "r²SCAN", "starting_structure": "a calculated one from the Materials Project"}, "ground_state": {"method": "r²SCAN", "program": "our DFT code", "energy_above_hull_meV_per_atom": 9, "magnetic_order": "none"}, "notes_on_the_results": {"notes": ["VASP then ran DD-RSH-CAM on two of the defect's structures and on the perfect cell, with the atoms held. Those are the states that were stable in r²SCAN or might become so, and the hybrid hasn't tested any other charge. The valence-band top is the perfect cell's highest level, moved by r²SCAN's step from its k-point to the true top, and the gap of 3.7 eV is DD-RSH-CAM's by our DFT code. DD-RSH-CAM's share of exact exchange falls from 100% at short range to 22% at long range, which is the inverse of the crystal's electronic permittivity, and is half way between at 0.3 Å.", "As the Fermi level rises through the gap, the defect's charge goes from +1 to 0. (+1/0) is shallow: no deeper state of its electron was found, and a hydrogen-like model with a calculated band mass of 0.19 free-electron masses binds it by roughly 0.031 eV. No negative state was found to be stable in the gap.", "Counting from the valence-band top, the study from r²SCAN's energies, in HSE06's gap of 2.4 eV, has (+1/0) shallow, about 0.031 eV from the conduction-band bottom by a hydrogen-like model.", "At a charge of +1, it has 4 Zn at 2.16 Å, where O had 4 Zn at 1.97 Å.", "In DD-RSH-CAM some of the charge is in a band at a charge of 0, so that state is left out.", "At a charge of −1 the extra electrons spread widely from each of the search's usual starting structures that settled in PBEsol, whose conduction band lies too low. So three distorted starting structures were relaxed again at a k-point where that band lies 0.98 eV higher. None gave a settled structure with those electrons localised in the gap. A DX centre isn't ruled out.", "These further numbers aren't settled. A state at a charge of 0 isn't counted, since some of the charge is in a band. If it is counted, then by DD-RSH-CAM's own states, at +1 and 0, (+1/0) lies 0.48 eV inside the conduction band. The energy of so spread an electron depends on the cell. At its one k-point, the perfect crystal's lowest empty level lies 1.27 eV above the conduction-band bottom, and the electron gains up to 0.46 eV by exchange with itself.", "A shallow level's depth isn't the hybrid's own, since the model takes its mass and permittivity from the study in r²SCAN. In our tests on nine oxides of Zn, Cd or main-group metals, DD-RSH-CAM's gap was always wider than the measured one, by 0.7 eV on average. So this gap may be too wide, and levels may lie nearer one edge or both than is given.", "The remaining notes are on the crystal's structure and ground state.", "The crystal lies 9 meV per atom above another structure of this formula, a measured one (COD 2300450) in space group P6_3mc."]}, "run_times": {"this_property": ["Our DFT code, r²SCAN DFPT permittivity and Born charges with their ground state (2 atoms, 10×10×10 k-mesh, further k-points of its own for the field's response): 15 s on 4 vCPUs (Intel Xeon Platinum 8488C).", "Our DFT code, RPA@r²SCAN dielectric matrix at one q-point with its ground state (2 atoms, 16 k-points, 212 empty bands, 150 eV screening cutoff): 2 s on 4 vCPUs (AMD EPYC).", "Our DFT code, DD-RSH-CAM single point (2 atoms, 9×9×9 k-mesh): 8 s on 16 vCPUs (AMD EPYC).", "Our DFT code, r²SCAN single point (2 atoms, 7×7×7 k-mesh): 4 s on 4 vCPUs (AMD EPYC).", "Our DFT code, HSE06 single point (2 atoms, 9×9×9 k-mesh): 6 s on 16 vCPUs (AMD EPYC).", "Our DFT code, r²SCAN single point with band energies (2 atoms, 9×9×9 k-mesh, bands at 4 k-points): 6 s on 4 vCPUs (Intel Xeon).", "Our DFT code, r²SCAN DFPT Γ-point phonons, permittivity and Born charges with their ground state (2 atoms, 10×10×10 k-mesh, further k-points of its own for the field's response): 13 s on 4 vCPUs (AMD EPYC).", "pydefect, finite-size charge corrections, 7 runs: 2 to 3 s each on 4 vCPUs (AMD EPYC), summing to 16 s.", "Its runs, timed or not, include those on the perfect crystal, and the semilocal search for the defect's structures."]}}